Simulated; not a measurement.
{"film": "amorphous In–Ga oxide (In:Ga = 2:1)", "defect": "an oxygen vacancy", "method": "Plane-wave PAW DFT in VASP 6.6.1, with the potentials In_d, Ga_d_GW, Zn, O and H, at 450 eV, in a periodic amorphous cell of about 72 metal atoms, made self-consistent at the one k-point (¼, ¼, ¼). Each run begins with a rough one in PBEsol, which in a charged cell gives a BRMIX warning, as it starts from neutral atoms. Every run is a single point at a structure that r²SCAN relaxed in our DFT code, in a cell that a learned potential had quenched. A defect's structure is a minimum from a search about one site. It needn't be the lowest there, nor its charge the stable one. The cell has one defect for about 100 O, and a uniform background cancels any charge. Its O are matched to the perfect film's by the least movement, which also names any vacant site, and a distance from the defect is from the nearest of that site and its H. r²SCAN and LAK are meta-GGAs, and HSE06 is a screened hybrid. A shift is a core electron's binding energy, as XPS sees it, less its element's mean in the perfect cell. An initial-state shift has no hole, and is that of the depth of r²SCAN's 1s level, for the metals too. A shift with the hole comes from the cost in total energy of taking an electron from one atom's O 1s, In 3d, Ga 2p or Zn 2p shell and out of the cell, while the valence electrons relax, without spin, and the atoms and the other core electrons are held. That cost less the 1s level's depth is set against its mean over eight O, or two atoms of that metal, drawn at random from the perfect cell, and the difference is added to the initial-state shift. A defect's cell is aligned with the perfect one on the levels of the half of the atoms that lie furthest from the defect. The atoms described are any hydroxyl's O, the nearest metal to any H on metal and, where electrons are trapped, the nearby metal or pair of metals whose spheres gain most s electrons in r²SCAN. Beside an H, those must also match the metals that hold the electrons in our DFT code. If that leaves no O or no metal, the most changed one is added, which is that within 4 Å whose 1s level the defect moves most, up or down. In, Ga and Zn count as bonded to O within 2.65, 2.35 and 2.5 Å, and to H within 2.45, 2.2 and 2.25, and H to O within 1.3.", "film's_making": "The film is modelled by 8 cubic, periodic and stoichiometric cells of 180 atoms, with no surface and no hydrogen of their own. A learned potential cooled each from a melt, at 10 K/ps from 1,900 to 700 K, at no pressure. r²SCAN relaxed the cells to zero pressure, though a cube keeps a shear stress of about 1 GPa, and aged them: it put a vacancy (neutral, and +2) or a proton at each O, or a hydride beside each metal atom, relaxed, undid that and relaxed again, and kept any form that was over 0.04 eV lower with no O–O or metal–metal bond. A wider search can still find lower ones. A sputtered or ALD film isn't made so, and its structure may differ.", "known_errors": "An initial-state shift can have the wrong sign beside a defect: in our first 450 or so defects, r²SCAN's hole added 0.4 to 1.0 eV at a hydroxyl, and took 0.3 to 1.0 eV from a metal with trapped electrons, 0.2 ± 0.1 from a hydride's metal and 0.1 ± 0.2 from an O beside a vacancy. Beside a charged defect that was alone, with no free carriers, the shifts would be roughly 0.2 eV higher for each positive charge and lower for each negative one, which can be 100% of them, and that isn't added. The few drawn atoms leave the zero of the shifts with a hole unsure by about 0.04 eV, or 8% of a shift of 0.5 eV. In five defects' cells, a cutoff of 600 eV or four k-points moved r²SCAN's shifts by at most 0.01 eV, or 2% of their mean size. Between gases, such shifts were within about 5% of those of PySCF with all electrons, though each metal had only two or three gases. No larger cell was tried, and no second code has repeated a film.", "lab_check": "Against hydroxyls' measured O 1s shifts in eight crystalline hydroxides and oxyhydroxides, r²SCAN's were 14% (0.16 eV) off on average, mostly too small, which passes our bar of 25%. LAK's and HSE06's were 12% off. In amorphous InGaZnO₄, ZnGa₂O₄ and ZnAl₂O₄, seven separations of O 1s from a metal's line, less the same in that metal's own oxide, were 92% (0.23 eV) off in r²SCAN, which misses that bar, though the sources themselves scatter by 0.1 to 0.3 eV. The shifts of metal–metal bonds in GaSe and InSe had the right sign and were 33% too small, but are too few for a test. No shift at a vacancy or a hydride was checked.", "series": "XPS shifts: oxygen vacancies in amorphous In–Ga oxide (In:Ga = 2:1)", "cell": {"name": "cell 4, site 86", "atoms_with_no_defect": "In48 Ga24 O108", "side_Å": 13.19, "film's_density_g/cm³": 6.44}, "charge": "0", "metals_about_the_vacant_site_in_the_perfect_film": "In2Ga2", "atoms_within_4_Å_of_the_defect_or_described_below,_by_their_numbers_in_this_cell,_xyz_in_Å": "the vacant site: 0.00 0.00 0.00; Ga 66: -0.24 1.53 -0.08; In 45: -1.04 -1.13 1.37; Ga 57: -0.90 -0.88 -1.82; O 126: -0.30 -2.20 -0.69; In 11: 1.91 -1.41 -0.01; O 94: 0.75 -0.40 -2.58; O 79: -2.53 -0.37 -1.15; O 83: 1.01 -2.02 1.76; O 177: 0.72 2.54 1.23; O 125: 1.18 2.30 -1.42; O 142: -1.50 2.19 -1.50; O 175: -0.22 -0.01 3.07; O 154: -1.92 2.22 1.31; O 76: 3.01 -0.03 -1.17; O 127: 2.74 0.06 1.84; Ga 64: 2.02 1.03 -2.48; Ga 54: 1.54 -0.63 3.09; O 81: -3.11 -0.72 1.77; In 41: 2.80 2.13 1.54", "about_this_form": ["This form is a minimum in r²SCAN, but not in HSE06. Relaxing it in HSE06 in our DFT code led to another structure, with a move of 0.6 Å. All values here, HSE06's included, are at r²SCAN's structure.", "In r²SCAN this form's highest filled level lies 0.3 to 0.7 eV under the conduction edge. "], "atoms": [{"line": "O 1s of atom 126", "is": "the most changed O within 4 Å", "neighbours_(and_how_many_O_each_metal_has)": "Ga at 1.84 Å (4 O), In at 2.19 Å (5 O), In at 2.44 Å (5 O), In at 2.44 Å (6 O)", "from_the_defect_Å": 2.33, "in_the_perfect_film": "Ga at 1.84 Å (5 O), In at 2.10 Å (5 O), In at 2.52 Å (7 O), In at 2.57 Å (6 O)", "moved_from_there_Å": 0.17, "initial-state_shift_in_r²SCAN_eV": 0.27, "of_which_the_change_from_the_perfect_film_eV": 0.61, "shift_with_the_hole_eV": {"r²SCAN": -0.04, "LAK": -0.08, "HSE06": -0.07}}, {"line": "Ga 2p of atom 66", "is": "a metal with a share of the trapped electrons", "neighbours": "O at 1.91, 2.01, 2.09 and 2.29 Å; nearest metal Ga at 2.92 Å", "from_the_defect_Å": 1.55, "in_the_perfect_film": "O at 1.85, 1.86, 1.91, 1.95 and 2.29 Å; nearest metal Ga at 2.81 Å", "moved_from_there_Å": 0.33, "s_electrons_gained_in_r²SCAN": 0.11, "initial-state_shift_in_r²SCAN_eV": 0.22, "of_which_the_change_from_the_perfect_film_eV": 0.23, "shift_with_the_hole_eV": {"r²SCAN": -0.5, "LAK": -0.54, "HSE06": -0.57}}, {"line": "In 3d of atom 45", "is": "a metal with a share of the trapped electrons", "neighbours": "O at 2.14, 2.19, 2.23, 2.27 and 2.44 Å; nearest metal Ga at 3.14 Å", "from_the_defect_Å": 2.06, "in_the_perfect_film": "O at 2.12, 2.17, 2.18, 2.18, 2.24 and 2.57 Å; nearest metal Ga at 3.12 Å", "moved_from_there_Å": 0.13, "s_electrons_gained_in_r²SCAN": 0.05, "initial-state_shift_in_r²SCAN_eV": 0.6, "of_which_the_change_from_the_perfect_film_eV": 0.16, "shift_with_the_hole_eV": {"r²SCAN": -0.05, "LAK": -0.01, "HSE06": -0.08}}], "other_atoms_within_4_Å": {"columns": "the atom (and its neighbours), its distance from the defect in Å, its initial-state shift in r²SCAN, and the change in that from the perfect film, in eV", "rows": ["Ga 57 (4 O, was 5 O) 2.22 0.34 0.42", "In 11 (6 O, was 7 O) 2.38 0.50 0.23", "O 94 (In2Ga2) 2.72 0.15 0.14", "O 79 (In2Ga) 2.80 -0.39 0.21", "O 83 (In3Ga) 2.86 0.38 0.06", "O 177 (InGa2) 2.91 -0.31 -0.03", "O 125 (InGa3) 2.95 -0.08 -0.08", "O 142 (In3Ga) 3.05 -0.04 -0.07", "O 175 (InGa2) 3.07 -0.36 -0.01", "O 154 (In2Ga2) 3.22 0.11 -0.03", "O 76 (In3Ga) 3.23 0.07 0.10", "O 127 (In3Ga) 3.30 0.09 0.01", "Ga 64 (5 O) 3.36 0.04 -0.01", "Ga 54 (5 O) 3.52 -0.44 -0.01", "O 81 (In4) 3.65 0.26 -0.10", "In 41 (5 O) 3.84 0.12 -0.03"]}, "initial-state_shifts_in_r²SCAN_of_the_cell's_107_O": {"mean_change_from_the_perfect_film_of_the_12_within_4_Å_eV": 0.07, "greatest_eV": {"here": 0.59, "at_the_same_sites_in_the_perfect_film": 0.6}, "number_over_+0.8_eV": {"here": 0, "at_the_same_sites_in_the_perfect_film": 0}}, "mean_seconds_for_one_hole_on_16_vCPUs,_with_the_last_two_starting_from_r²SCAN's_orbitals": {"the start in PBEsol": 328, "r²SCAN": 510, "LAK": 677, "HSE06": 2762}, "run_times": ["r²SCAN ground state, with core levels and field gradients, in VASP, 2 runs (179 to 180 atoms): 614 to 1,107 s each on 16 vCPUs (AMD EPYC).", "single points with a core hole in r²SCAN, then LAK, then HSE06, in VASP, 3 runs (179 atoms): 3,746 to 4,802 s each on 16 vCPUs (AMD EPYC, Intel Xeon).", "LAK ground state, with core levels and field gradients, in VASP (179 atoms): 1,174 s on 16 vCPUs (AMD EPYC).", "HSE06 ground state, with core levels and field gradients, in VASP (179 atoms): 3,681 s on 16 vCPUs (AMD EPYC)."]}